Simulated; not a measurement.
{"formula": "PbPdPaSe3", "space_group": "P2_1/m", "property": "relaxed structure and formation energy", "method": {"name": "r²SCAN+rVV10", "program": "dft", "known_error": "On compounds of Pa to Cm in our tests, with or without rVV10, it missed over 50 measured formation enthalpies by 0.07 to 0.08 eV per atom and 147 volumes by 2.2% on average. Its competing phases and elements may have used any of our builds. Put on one zero, their energies agreed within 0.13 meV per atom in nine of ten, but about one magnetic run in fifty ended in another state."}, "notes": ["The values with spin–orbit coupling rest on a further run, with no atom moved and the spins started along c. All the others leave it out. With Pa to Cm we haven't tested the coupling's effect on the formation energy against measurement, and it can differ much between functionals and between programs.", "The hull is built from a list of measured and predicted phases of these elements, in the same method. Most of those were relaxed by a learned potential and then loosely by DFT, which in a few left the potential's cell as it was.", "In our tests the cohesive energies of 22 transition metals missed by 0.4 eV per atom on average, and a compound carries its elements' errors in proportion.", "In our tests the cohesive energies of Th to Cm missed by up to 1 eV per atom.", "Without spin–orbit coupling, which lowers free atoms of Tl, Pb, Bi and Po, the cohesive energy is too high.", "A label such as Se1 counts that element's sites, in the structure's order.", "Our list of phases has no other structure of this formula, so none was compared.", "Few compounds of Pa have been made, so a missing competing phase is likelier than usual.", "A partly filled 5f shell has several states in r²SCAN, and a calculation can end in one that is up to 0.1 eV per atom above the lowest, with another gap and another ranking of the magnetic orders.", "The moments on protactinium are the spins alone, without the orbital moment, which opposes the spin and is usually as large or larger. The real moments on protactinium, and their order, may be quite different, or they may vanish.", "Protactinium has no stable isotope, so this crystal is radioactive.", "Its gap is called direct or indirect in the zone of the magnetic cell, which is twice as large as the crystal's primitive cell and folds its bands. r²SCAN puts the filled 5f levels of protactinium too high and the empty ones too low, so the real gap may be much wider than r²SCAN's.", "Its band edges weren't searched for again with spin–orbit coupling, so its gap with that may be too wide. Its two gaps alone don't show whether spin–orbit coupling has inverted the bands.", "With spin–orbit coupling a gap in r²SCAN+rVV10 is usually too narrow, unless the bands are inverted, so it needn't be nearer the real one than the gap without.", "r²SCAN+rVV10 can choose the wrong magnetic order, or give one to a crystal that really has none."], "caution": "Some of these results are doubtful; see the notes after them.", "structure": {"cell": {"a": 7.755, "b": 4.155, "c": 9.95, "beta": 102.4}, "sites": [["Pb", "2e", 0.1982, 0.25, 0.3346], ["Pd", "2e", 0.0538, 0.25, 0.6066], ["Pa", "2e", 0.6863, 0.25, 0.1596], ["Se", "2e", 0.071, 0.25, 0.8639], ["Se", "2e", 0.5775, 0.25, 0.859], ["Se", "2e", 0.7255, 0.25, 0.4461]], "relaxed_in": "r²SCAN+rVV10", "before_relaxation": {"source": "a calculated one from the Alexandria database", "space_group": "P2_1/m", "cell": {"a": 7.634, "b": 4.084, "c": 10.739, "beta": 104.53}, "sites": [["Pb", "2e", 0.1944, 0.25, 0.3594], ["Pd", "2e", 0.0943, 0.25, 0.6057], ["Pa", "2e", 0.6681, 0.25, 0.1621], ["Se", "2e", 0.0742, 0.25, 0.842], ["Se", "2e", 0.6017, 0.25, 0.8852], ["Se", "2e", 0.6821, 0.25, 0.4217]]}}, "values": {"formation_energy_eV_per_atom": -1.003, "energy_above_hull_meV_per_atom": 74, "cohesive_energy_eV_per_atom": 4.76, "band_gap_eV": 0.41, "gap_is_direct": false, "least_direct_gap_eV": 0.43, "density_g_per_cm3": 8.29, "volume_Å3_per_atom": 26.09, "magnetic_order": "antiferromagnetic", "kind_of_order_is_decided_in_this_method": true, "net_moment_μB_per_formula_unit": 0.0, "formation_energy_with_spin_orbit_eV_per_atom": -0.971, "band_gap_with_spin_orbit_eV": 0.21, "dimensions_of_bonding": 2, "is_polar": false, "nearest_neighbours_Å": {"Pd–Se": 2.53, "Pa–Se": 2.8, "Pb–Se": 2.98}, "neighbours": {"Pb": "6 Se (2 at 2.98, 2 at 3.29 and 2 at 3.53 Å) and 3 Pd (2 at 2.99 and 1 at 3.14 Å) [2 more Se at 4.00 to 4.05 Å]", "Pd": "4 Se (1 at 2.53, 1 at 2.70 and 2 at 2.81 Å), 2 Pd at 2.96 Å, 3 Pb (2 at 2.99 and 1 at 3.14 Å) and 2 Pa at 3.43 Å [PdSe₄ tetrahedron, uneven bonds, angles 95 to 116°]", "Pa": "6 Se at 2.80 to 2.93 Å and 2 Pd at 3.43 Å [PaSe₆ octahedron, angles 84 to 99°]", "Se1": "1 Pd at 2.53 Å, 2 Pa at 2.85 Å and 2 Pb at 3.29 Å", "Se2": "3 Pa (2 at 2.89 and 1 at 2.93 Å) and 2 Pb at 3.53 Å", "Se3": "3 Pd (1 at 2.70 and 2 at 2.81 Å), 1 Pa at 2.80 Å and 2 Pb at 2.98 Å"}, "shortest_distances_of_other_pairs_Å": {"Pb–Pa": 3.98}, "lowest_mixture_of_other_formulas": [{"formula": "Pa2Se5", "space_group": "C2/c", "share_of_atoms": 0.389, "formation_energy_eV_per_atom": -1.496, "structure_is_from": "Alexandria"}, {"formula": "Pd3Pb", "space_group": "Pm-3m", "share_of_atoms": 0.222, "formation_energy_eV_per_atom": -0.331, "structure_is_from": "the Materials Project"}, {"formula": "PbSe", "space_group": "Fm-3m", "share_of_atoms": 0.222, "formation_energy_eV_per_atom": -0.669, "structure_is_from": "the Materials Project"}, {"formula": "PaSe2", "space_group": "Pnma", "share_of_atoms": 0.167, "formation_energy_eV_per_atom": -1.637, "structure_is_by_analogy": true}], "energy_above_that_mixture_meV_per_atom": 74}, "notes_on_the_results": {"notes": ["DFT reaches this structure both by itself and after a learned potential has taken the relaxation's first steps. No distortion of lower symmetry was looked for, except any that an order of spins or orbitals brings, so the crystal may be unstable against one.", "Through its 6 Se, Pb shares faces with 2 Pb, edges with 3 Pd and 2 Pa, and corners with 2 Pd and 8 Pa. Through its 4 Se, Pd shares edges with 3 Pb, 2 Pd and 2 Pa, and corners with 2 Pb, 2 Pd (Pd–Se–Pd 95°) and 1 Pa. Through its 6 Se, Pa shares edges with 2 Pb, 2 Pd and 4 Pa, and corners with 8 Pb and 1 Pd.", "The strongest bonds, judged by their lengths, form layers, and the shortest contact between those is Pb–Se at 3.53 Å.", "The formation energy is relative to fcc Pb, fcc Pd (ferromagnetic in r²SCAN+rVV10, unlike the real metal; the moments lower that metal by about 10 meV per Pd atom), tetragonal Pa and trigonal Se.", "Against the structure on which the magnetic orders were first compared, the lowest one's relaxation strains the crystal by up to 2.6% and shifts atoms by up to 0.09 Å."]}, "run_times": {"relaxation_and_ground_state": ["The learned potential PET-MAD, first guess at the structure, which DFT may not use (12 atoms): 10 s on 4 vCPUs (AMD EPYC).", "r²SCAN+rVV10 single point, 2 runs (12 atoms, 30 k-points, spin-polarised): 28 s each on 4 vCPUs (Intel Xeon).", "r²SCAN+rVV10 single point, 19 runs (light settings): from 10 s (12 atoms, 120 k-points, spin-polarised) to 2.2 min (24 atoms, 60 k-points, spin-polarised) on 16 vCPUs, summing to 12 min.", "r²SCAN+rVV10 relaxation, 7 runs (spin-polarised): from 20 s (12 atoms, 48 k-points, 6 steps) to 3.7 min (24 atoms, 30 k-points, 9 steps) on 16 vCPUs, summing to 14 min.", "r²SCAN+rVV10 single point (24 atoms, 60 k-points, spin-polarised, light settings): 4.8 min on 16 vCPUs (Intel Xeon).", "r²SCAN+rVV10 single point with band energies, 4 runs (24 atoms, spin-polarised): from 65 s (24 k-points, bands at 14 k-points) to 5.7 min (150 k-points, bands at 45 k-points) on 16 vCPUs (Intel Xeon), summing to 15 min.", "r²SCAN+rVV10+SOC single point with band energies (24 atoms, 24 k-points, bands at 14 k-points): 4.3 min on 16 vCPUs (Intel Xeon).", "Together these used 14 vCPU-hours."]}}